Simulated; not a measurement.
{"material": "amorphous SnO₂", "defect": "electrons trapped by the film itself, singly and as a closed-shell pair", "method": "These results are calculated by density functional theory, in the hybrid HSE06 unless a key names another functional. The film is modelled by 6 periodic cells, with no surface, which were chosen from 8 for a low energy and a wide gap. First the learned potential PET-MAD-S 1.6 quenched them from the melt at about 60 K/ps, with springs to keep hot anions from pairing. r²SCAN then aged each by keeping whichever of over 100 local disturbances lowered it, and r²SCAN+rVV10 relaxed it to zero stress. Plain r²SCAN then relaxed its atoms once more. Each site is one cell, with the deepest trap that was found in it at each charge. A pair can lie elsewhere than a single carrier, or switch several bonds, so U needn't be one trap's. Our plane-wave PAW DFT code relaxed each charge at fixed volume and spin, first in r²SCAN (500 eV) from distorted starts and from the neighbouring charges' structures, and then in HSE06 (450 eV) from the best of those, at the k-point (¼, ¼, ¼), with Γ too for the band edges. Spin–orbit coupling and zero-point motion are left out. Charged cells have Kumagai and Oba's correction, and vertical levels that of Gake et al., both in our own code, with the film's dielectric constants from perturbation theory in r²SCAN, at Γ in one to three of its cells.", "known_error": "In our tests, mostly on vacancies, H and main-group guests in oxides and nitrides, a site's thermodynamic level in HSE06 moved by 0.05 eV in VASP at the same structures (root mean square), by 0.2 in a cell four times as large, and by 0.2 with 60% more starts, which moved a mean of six sites by 0.1. Most hardly moved, and a few by 1 eV or more. Those starts moved HSE06's vertical levels by 0.4 eV, and formation energies in both HSE06 and r²SCAN by 0.2, apart from two sites in Si₃N₄. Where we compared them, HSE06's gaps of such cells lay from about 1.5 eV under measured ones (SiO₂ and AlN) to about 1 over (Nb₂O₅), so whether a level near an edge is in a real film's gap isn't settled.", "check_against_measurements": "In HSE06, eleven vertical levels in amorphous oxides were 0.9 eV from measured absorption, photoemission and detrapping energies (root mean square), which misses our bar of 0.6, though an absorption also has the attraction that these leave out. The error in a change was 1.2 eV, against 2.1 for predicting none. HSE06's thermodynamic levels in two silicate glasses failed against redox potentials in melts: under 80% of pairs were in order, and changes were worse than predicting none. A melt compensates each charge and these cells don't, and the errors follow the defect's charge, by about 1 eV for each unit.", "definitions": "A level is the Fermi level at which two relaxed charges are equal in energy, whatever barrier lies between them. A vertical level keeps the atoms of its first charge, and has no attraction between electron and hole. Each method's edges are its own highest filled and lowest empty levels of the same cell with nothing added. They can be tail states, and they and the film's own traps can lie on the miscoordinated atoms that a fast quench leaves. U is the level at which a charge gains an electron less that at which it loses one. A carrier counts as spread if under about half of it lies in a sphere of 15 atoms' volume. So small a cell can't hold a shallow, hydrogen-like state. A state with no unpaired electron is spin-restricted. Each method has its own state of each charge, which is the lowest that it found, except that one with a spread carrier has to be 0.7 eV lower to count. Charges that weren't tried can be lower, as the film itself can trap further carriers. A bond is any contact within 0.45 Å of the covalent radii's sum that no third atom bridges at over 80°. An atom's spin or share is that in its Voronoi cell.", "charges_tried": ["0", "−1", "−2"], "site": "1 of 6", "the_host_cells_atoms_by_number_of_bonds_in_r2scan": {"O": {"2": 5, "3": 62, "4": 3}, "Sn": {"5": 4, "6": 29, "7": 2}}, "structure_before_relaxing_made_from_the_r2scan_host": {"lattice_angstrom": [[10.602, -0.053, 0.239], [-0.054, 11.12, -0.264], [0.242, -0.263, 10.924]], "positions_angstrom": {"O1": [1.65, 2.74, 5.68], "O2": [2.66, 5.49, 4.96], "O3": [7.41, 0.37, 5.89], "O4": [7.92, 1.94, 10.71], "O5": [7.89, 7.02, 9.37], "O6": [4.14, 10.23, 9.63], "O7": [2.91, 3.25, 3.35], "O8": [1.44, 6.96, 2.18], "O9": [3.65, 5.37, 1.95], "O10": [7.03, 9.07, 6.51], "O11": [3.47, 8.07, 3.47], "O12": [10.65, 2.33, 10.8], "O13": [3.92, 4.09, 7.29], "O14": [6.04, 5.16, 8.95], "O15": [4.78, 7.56, 8.81], "O16": [5.11, 10.48, 3.61], "O17": [9.92, 7.52, 5.98], "O18": [1.2, 3.6, 8.35], "O19": [5.1, 0.08, 7.73], "O20": [2.6, 2.43, 0.7], "O21": [1.76, 8.04, 5.67], "O22": [6.8, 9.24, 9.36], "O23": [4.66, 9.25, 1.39], "O24": [6.0, 4.23, 0.2], "O25": [6.29, 0.24, 0.86], "O26": [1.23, 9.69, 3.37], "O27": [10.28, 8.67, 0.26], "O28": [3.11, 0.75, 3.04], "O29": [4.24, 9.07, 6.22], "O30": [2.21, -0.26, 6.39], "O31": [0.73, 4.78, 10.64], "O32": [10.18, 0.69, 7.74], "O33": [8.98, 3.09, 8.54], "O34": [6.59, 1.6, 3.68], "O35": [6.72, 6.08, 1.84], "O36": [3.02, 1.63, 8.25], "O37": [5.17, 6.5, 6.67], "O38": [0.28, 1.32, 3.95], "O39": [4.67, 1.36, 5.63], "O40": [7.97, 6.03, 4.22], "O41": [9.54, 6.23, 1.57], "O42": [0.48, 0.4, 1.63], "O43": [7.64, 8.59, 0.93], "O44": [5.81, 3.66, 4.88], "O45": [5.17, 2.55, 1.91], "O46": [4.93, 7.05, 0.31], "O47": [6.6, 2.84, 7.31], "O48": [5.47, 1.95, 9.53], "O49": [8.61, 4.67, 10.46], "O50": [2.73, 6.84, 10.25], "O51": [7.82, 0.35, 8.64], "O52": [9.52, 8.58, 3.3], "O53": [3.47, 4.07, 9.98], "O54": [8.45, 3.22, 2.33], "O55": [2.49, 6.27, 7.48], "O56": [9.6, 10.63, 10.35], "O57": [7.67, 5.95, 6.82], "O58": [8.22, 11.07, 2.39], "O59": [10.66, 5.15, 7.08], "O60": [10.64, 6.65, 9.26], "O61": [1.75, 9.07, 8.59], "O62": [0.66, 3.79, 2.19], "O63": [6.53, 8.31, 3.24], "O64": [2.26, 9.52, 0.71], "O65": [1.62, 0.42, 9.66], "O66": [8.85, 3.56, 5.44], "O67": [9.93, 10.46, 5.32], "O68": [9.52, 8.97, 8.14], "O69": [0.2, 5.81, 4.02], "O70": [4.99, 6.31, 4.19], "Sn71": [1.95, 5.13, 3.09], "Sn72": [6.92, 5.88, 10.75], "Sn73": [9.34, 5.52, 5.63], "Sn74": [7.15, 1.9, 1.73], "Sn75": [8.64, 10.34, 6.86], "Sn76": [3.64, 7.3, 5.5], "Sn77": [6.51, 9.97, 2.09], "Sn78": [0.96, 10.14, 10.61], "Sn79": [3.13, 9.88, 2.65], "Sn80": [7.07, 3.28, 9.33], "Sn81": [10.19, 4.69, 9.04], "Sn82": [4.15, 3.81, 0.77], "Sn83": [4.93, 7.07, 2.36], "Sn84": [4.71, 2.22, 7.49], "Sn85": [6.59, 7.56, 7.84], "Sn86": [0.79, 0.98, 5.91], "Sn87": [2.92, 10.64, 7.94], "Sn88": [4.02, 8.39, 10.51], "Sn89": [3.98, 5.65, 8.75], "Sn90": [5.54, 10.44, 5.61], "Sn91": [6.33, 5.49, 5.34], "Sn92": [4.56, 2.13, 3.8], "Sn93": [0.55, 7.86, 4.03], "Sn94": [9.67, 4.19, 1.18], "Sn95": [8.71, 8.8, 10.06], "Sn96": [9.99, 10.62, 3.24], "Sn97": [6.08, -0.03, 9.67], "Sn98": [1.54, 1.96, 2.46], "Sn99": [2.0, 2.49, 9.81], "Sn100": [9.46, 1.25, 9.55], "Sn101": [8.16, 7.27, 2.6], "Sn102": [7.34, 2.36, 5.42], "Sn103": [0.69, 6.99, 0.25], "Sn104": [2.0, 4.42, 6.6], "Sn105": [0.64, 7.77, 7.4]}}, "gap_in_hse06_ev": 2.41, "gap_in_r2scan_ev": 1.31, "levels": [{"charges": "0/−1", "above_valence_edge_in_hse06_ev": null, "below_conduction_edge_in_hse06_ev": null, "notes_on_hse06": ["Here there is no value, as a carrier is spread over the cell at charge −1."]}, {"charges": "−1/−2", "above_valence_edge_in_hse06_ev": null, "below_conduction_edge_in_hse06_ev": null, "notes_on_hse06": ["Here there is no value, as a carrier is spread over the cell at charge −1 and −2."]}, {"charges": "0/−2", "above_valence_edge_in_hse06_ev": null, "below_conduction_edge_in_hse06_ev": null, "notes_on_hse06": ["Here there is no value, as a carrier is spread over the cell at charge −2."]}], "states_in_hse06": [{"charge": "0", "unpaired_electrons": 0, "lowest_of_the_charges_tried_at_fermi_levels": "throughout the gap", "unpaired_electrons_tried_in_either_method": [0], "starts": {"HSE06": 1, "r²SCAN": 1}, "largest_force_ev_per_angstrom": 0.017}, {"charge": "−1", "unpaired_electrons": 1, "carriers": "some spread over the cell", "atoms_with_most_spin": [{"atom": "Sn85", "spin": 0.03, "bonds": "O at 2.05, O at 2.05, O at 2.08, O at 2.14, O at 2.17, O at 2.28 Å"}], "unpaired_electrons_tried_in_either_method": [1], "starts": {"HSE06": 6, "r²SCAN": 10}, "largest_force_ev_per_angstrom": 0.009}, {"charge": "−2", "unpaired_electrons": 0, "carriers": "some spread over the cell", "unpaired_electrons_tried_in_either_method": [0], "starts": {"HSE06": 1, "r²SCAN": 25}, "largest_force_ev_per_angstrom": 0.011}]}